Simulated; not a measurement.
{"material": "amorphous SiO₂/largely crystalline HfO₂ with an oxide layer of 50% Dy and 50% Gd", "family": "dipole layers between amorphous silica and largely crystalline hafnia", "design": {"dopant": "Dy", "codopant": "Gd", "share": 50}, "added_cations_1e14_per_cm2": {"Dy": 3.63, "Gd": 3.63}, "method": "Learned potentials made this structure. NEP89 quenched the two films, and PET-MAD relaxed them, and then, with every mass set to 25 u, melted the middle of the stack at 5000 K, held it at 3200 K for 4.5 ps, cooled it to 1400 K in 9 ps and then to 100 K, and relaxed it. r²SCAN in VASP at 420 eV (PAW, Γ point, dipole correction) then relaxed it for up to 12 steps, towards 0.12 eV/Å. Atoms tagged 0 stayed where the potentials put them, and those tagged 2 moved as one body. A threshold shift is the vacuum step of a blank, which is the same stack with a layer of HfO₂, less this stack's. The learned potential is poor for open 4f shells, so it melted Y in place of Dy, and only the DFT relaxation tells the two apart. There Dy is trivalent, with its 4f electrons held in the core, so their levels are left out of the gap. The learned potential is poor for open 4f shells, so it melted Y in place of Gd, and only the DFT relaxation tells the two apart. There Gd is trivalent, with its 4f electrons held in the core, so their levels are left out of the gap. Our DFT code has no PAW file of Eu, Gd or Yb with 4f in the core, so VASP calculated these cells. The undoped ones are our DFT code's.", "check_against_measurements": "This method missed its check: for six elements, differences between mean shifts were 0.32 V off, where 0.25 was allowed and predicting no change gives 0.44. That supports a large change's direction, and not its size. The other quantities are unchecked. Measured with Dy alone, in other stacks: about −0.25 V from a 1 nm cap, of which an unknown share reached the interface (Van Elshocht et al., Journal of Vacuum Science and Technology B 27, 209, 2009). Measured with Gd alone, in other stacks: about −0.35 V from a cap of unknown dose, though +0.11 V without the gate's silicon overlayer (Caraveo-Frescas et al., Applied Physics Letters, 2012).", "limits": "There is no silicon channel, gate metal or fixed charge, and the layer was put at the interface by hand. The potentials have no explicit long-range electrostatics. PET-MAD's energies favour large dipoles more than r²SCAN's do, so it probably exaggerates differences between layers. The slab's free faces can set its gap. The melt's height is fixed by an assumed volume for each oxide, which the added thickness mostly repeats.", "note": "This is one small glass. Its step scatters from glass to glass by 0.6 to 1.2 V, depending on the layer, so only the mean of many is a prediction. A state's shares are of its weight inside VASP's PAW spheres, and another division would give other shares.", "caution": "Some of these results are doubtful; see the notes after them.", "zero_of_the_shifts": "The blank only adds HfO₂ to HfO₂, which should shift nothing, yet its vacuum step lies 0.26 ± 0.05 V from that of the stack with no layer, for an unknown cause. So the zero of these shifts is unsure by about that much, and those from the blank were mostly more negative than the measured ones.", "threshold_shift_of_all_cells_V": {"mean": -0.397, "standard_error": 0.07, "cells": 128, "mean_from_the_stack_with_no_layer": -0.133}, "r2SCAN": {"vacuum_step_hafnia_less_silica_eV": -0.451, "slab_gap_eV": 4.02, "highest_filled_state_shares": {"O": 0.92, "Si": 0.0, "Hf": 0.07, "Dy": 0.01, "Gd": 0.0}, "lowest_empty_state_shares": {"O": 0.36, "Si": 0.09, "Hf": 0.14, "Dy": 0.32, "Gd": 0.09}, "threshold_shift_V": -1.239, "largest_force_left_eV_per_angstrom": 0.154, "dopants": {"Dy": {"effective_coordination_number": 4.91, "oxygen_bond_angstrom": 2.252, "share_of_its_oxygens_on_Si": 0.5, "share_of_its_oxygens_on_Hf": 0.67}, "Gd": {"effective_coordination_number": 5.96, "oxygen_bond_angstrom": 2.355, "share_of_its_oxygens_on_Si": 0.23, "share_of_its_oxygens_on_Hf": 0.82}}, "Si_O_Si_bridges": 42, "oxygens_on_one_Si": 12, "O_O_bonds": 0}, "structure_from_the_learned_potentials": {"cell_angstrom": [10.5, 10.5, 29.0], "elements": "O O O O O O O O O Si O O Si Si O Si Si Si O O O O O O O Si O O O O O Si O O O O O O O O O O Si Si Si O Si O O O Si O O O Si Si O O Si Si Si O Si O Si Si O O Si O Si Si O Hf O O O O O O O Hf Hf O O O Hf Hf O Hf O O O Hf Hf O Hf O O O Hf O O O O O O Hf O O O O Hf O O Hf O Hf Hf O O O O Hf O Hf O O O O O Hf O Hf Hf O Hf Hf O Hf O Hf O O Dy O O O O Dy Dy Gd Gd O Gd Dy O O Gd O O O O O", "tags": "10010001001010111010110111011000110111100011001000000010111011111011000022212112122111212112221111111212121121222111112212211211122222122122212211111111111111111111", "positions_angstrom": [[2.246, 2.526, 10.2], [7.977, 2.748, 6.777], [0.426, 9.484, 7.36], [3.358, 6.656, 11.772], [2.584, 2.646, 5.65], [4.185, 0.449, 6.111], [9.515, 9.741, 5.173], [1.711, 5.826, 9.867], [2.039, 4.202, 7.676], [7.746, 1.691, 7.973], [0.029, 9.936, 12.318], [6.371, 1.012, 7.516], [2.292, 1.1, 9.412], [0.568, 9.525, 5.733], [9.044, 1.613, 18.59], [5.336, 5.124, 9.598], [1.931, 5.933, 11.48], [9.56, 9.828, 8.147], [6.422, 10.356, 10.069], [1.297, 8.131, 5.236], [8.464, 6.198, 10.044], [3.726, 0.366, 9.711], [8.597, 4.931, 5.536], [7.627, 7.977, 11.931], [7.525, 2.2, 9.485], [2.152, 2.799, 11.807], [0.085, 3.268, 6.148], [5.718, 3.752, 13.142], [5.913, 6.33, 10.553], [8.351, 9.051, 7.392], [9.152, 0.88, 7.977], [5.559, 10.349, 6.769], [3.657, 2.36, 12.337], [6.981, 4.81, 14.834], [2.138, 6.81, 7.412], [0.939, 0.426, 10.042], [9.54, 9.372, 9.706], [6.243, 1.787, 11.727], [2.042, 4.417, 12.074], [9.245, 4.48, 8.12], [2.243, 1.184, 7.802], [7.773, 6.522, 7.487], [7.4, 6.552, 11.227], [4.049, 8.078, 12.146], [9.147, 3.828, 6.611], [1.614, 5.299, 5.353], [5.095, 2.923, 11.87], [8.038, 7.598, 5.15], [1.598, 0.23, 5.4], [6.657, 4.666, 8.747], [1.607, 3.85, 6.158], [4.051, 5.562, 8.67], [10.165, 6.702, 6.516], [6.602, 9.758, 5.629], [7.237, 1.123, 10.65], [1.216, 6.734, 6.076], [0.909, 2.286, 12.677], [0.199, 2.207, 15.265], [4.959, 9.786, 9.589], [2.69, 1.112, 6.233], [1.153, 8.459, 16.612], [0.825, 6.597, 12.455], [7.342, 4.221, 13.386], [4.57, 8.699, 10.731], [10.117, 10.382, 10.847], [8.066, 5.465, 8.667], [4.929, 3.869, 10.57], [8.548, 3.192, 13.288], [8.619, 6.443, 6.114], [5.19, 9.317, 8.001], [2.451, 5.576, 8.424], [8.099, 9.102, 5.78], [5.564, 3.935, 22.032], [4.094, 7.436, 23.42], [2.799, 2.189, 23.795], [4.868, 8.972, 16.658], [5.241, 9.186, 23.845], [6.93, 5.475, 20.051], [7.574, 7.45, 15.329], [8.094, 3.937, 21.842], [7.068, 2.149, 20.253], [6.681, 5.686, 22.323], [1.43, 2.189, 22.32], [2.814, 4.431, 18.115], [9.484, 4.63, 15.873], [2.148, 9.017, 15.446], [1.431, 9.188, 22.318], [7.111, 8.574, 13.784], [10.492, 2.186, 23.846], [3.925, 0.962, 19.734], [6.854, 8.904, 20.04], [2.8, 9.19, 23.792], [2.798, 5.692, 23.794], [4.094, 0.436, 23.422], [8.034, 3.876, 19.728], [1.421, 2.196, 20.249], [4.715, 4.561, 18.505], [0.131, 9.649, 17.145], [1.858, 7.695, 17.808], [2.67, 0.857, 18.277], [5.411, 8.58, 18.573], [2.844, 7.438, 21.835], [1.42, 9.113, 20.224], [5.239, 5.685, 23.845], [5.629, 0.426, 18.681], [8.049, 5.688, 23.799], [9.311, 9.599, 19.648], [4.091, 9.538, 14.919], [0.314, 3.938, 22.033], [4.5, 2.859, 19.574], [0.315, 7.438, 22.032], [10.493, 9.187, 23.845], [9.345, 7.437, 23.425], [6.077, 10.135, 14.459], [0.698, 2.875, 17.743], [7.762, 5.618, 16.537], [2.571, 4.095, 15.054], [9.347, 2.771, 16.811], [4.093, 3.935, 23.423], [8.094, 0.437, 21.841], [1.62, 5.86, 20.197], [8.051, 2.189, 23.8], [8.096, 7.436, 21.841], [8.821, 8.789, 16.435], [4.451, 6.756, 19.024], [6.682, 2.188, 22.325], [7.517, 9.894, 17.448], [8.866, 9.549, 14.462], [3.978, 9.244, 19.684], [2.844, 0.438, 21.836], [5.566, 0.438, 22.033], [9.347, 0.436, 23.424], [0.316, 0.437, 22.029], [1.43, 5.689, 22.319], [2.628, 7.567, 19.675], [5.241, 2.186, 23.85], [6.682, 9.187, 22.322], [7.693, 0.322, 19.47], [5.568, 7.436, 22.032], [9.344, 3.937, 23.427], [8.05, 9.19, 23.798], [1.221, 3.991, 19.379], [2.842, 3.938, 21.839], [10.492, 5.688, 23.848], [0.597, 4.093, 14.207], [0.082, 7.647, 15.653], [2.99, 9.012, 12.98], [8.064, 1.66, 15.71], [8.726, 0.779, 11.288], [4.737, 4.604, 15.224], [0.841, 8.436, 13.607], [8.898, 7.53, 19.839], [6.06, 0.964, 16.433], [8.486, 7.173, 17.717], [9.38, 1.22, 13.808], [2.576, 2.402, 16.586], [9.819, 4.675, 19.449], [4.813, 3.125, 16.773], [0.541, 0.399, 19.134], [7.712, 3.908, 17.7], [7.61, 5.43, 12.369], [3.908, 0.88, 15.455], [5.162, 7.878, 13.349], [5.701, 5.617, 16.946]]}, "structure_after_r2SCAN": {"cell_angstrom": [10.5, 10.5, 29.0], "elements": "O O O O O O O O O Si O O Si Si O Si Si Si O O O O O O O Si O O O O O Si O O O O O O O O O O Si Si Si O Si O O O Si O O O Si Si O O Si Si Si O Si O Si Si O O Si O Si Si O Hf O O O O O O O Hf Hf O O O Hf Hf O Hf O O O Hf Hf O Hf O O O Hf O O O O O O Hf O O O O Hf O O Hf O Hf Hf O O O O Hf O Hf O O O O O Hf O Hf Hf O Hf Hf O Hf O Hf O O Dy O O O O Dy Dy Gd Gd O Gd Dy O O Gd O O O O O", "tags": "10010001001010111010110111011000110111100011001000000010111011111011000022212112122111212112221111111212121121222111112212211211122222122122212211111111111111111111", "positions_angstrom": [[2.292, 2.498, 10.154], [7.977, 2.748, 6.777], [0.426, 9.484, 7.36], [3.393, 6.597, 11.702], [2.584, 2.646, 5.65], [4.185, 0.449, 6.111], [9.515, 9.741, 5.173], [1.687, 5.805, 9.84], [2.039, 4.202, 7.676], [7.746, 1.691, 7.973], [0.075, 9.892, 12.255], [6.371, 1.012, 7.516], [2.318, 1.066, 9.401], [0.568, 9.525, 5.733], [9.128, 1.536, 18.417], [5.331, 5.1, 9.596], [1.964, 5.879, 11.442], [9.56, 9.828, 8.147], [6.448, 10.35, 10.04], [1.297, 8.131, 5.236], [8.473, 6.203, 10.031], [3.742, 0.324, 9.704], [8.597, 4.931, 5.536], [7.623, 8.034, 11.836], [7.527, 2.21, 9.479], [2.203, 2.76, 11.759], [0.085, 3.268, 6.148], [5.757, 3.846, 13.004], [5.928, 6.252, 10.604], [8.351, 9.051, 7.392], [9.152, 0.88, 7.977], [5.559, 10.349, 6.769], [3.698, 2.322, 12.306], [7.092, 4.666, 14.788], [2.138, 6.81, 7.412], [0.956, 0.391, 9.991], [9.56, 9.328, 9.683], [6.254, 1.758, 11.712], [2.113, 4.373, 12.021], [9.245, 4.48, 8.12], [2.243, 1.184, 7.802], [7.773, 6.522, 7.487], [7.423, 6.566, 11.222], [4.111, 8.004, 12.075], [9.147, 3.828, 6.611], [1.614, 5.299, 5.353], [5.119, 2.909, 11.826], [8.038, 7.598, 5.15], [1.598, 0.23, 5.4], [6.657, 4.666, 8.747], [1.607, 3.85, 6.158], [4.051, 5.562, 8.67], [10.165, 6.702, 6.516], [6.602, 9.758, 5.629], [7.258, 1.113, 10.638], [1.216, 6.734, 6.076], [0.946, 2.246, 12.588], [0.331, 2.179, 15.125], [4.987, 9.767, 9.584], [2.69, 1.112, 6.233], [1.25, 8.267, 16.428], [0.85, 6.528, 12.404], [7.405, 4.206, 13.289], [4.63, 8.626, 10.664], [10.144, 10.35, 10.804], [8.066, 5.465, 8.667], [4.917, 3.797, 10.488], [8.523, 3.107, 13.075], [8.619, 6.443, 6.114], [5.19, 9.317, 8.001], [2.451, 5.576, 8.424], [8.099, 9.102, 5.78], [5.639, 3.759, 21.744], [4.17, 7.26, 23.132], [2.874, 2.013, 23.507], [4.934, 8.798, 16.429], [5.316, 9.009, 23.557], [6.676, 4.938, 19.665], [7.663, 7.322, 15.26], [8.169, 3.761, 21.554], [7.123, 1.934, 19.995], [6.756, 5.509, 22.035], [1.505, 2.012, 22.032], [2.987, 4.364, 18.109], [9.626, 4.555, 15.733], [2.273, 8.85, 15.309], [1.506, 9.011, 22.03], [7.194, 8.498, 13.739], [10.567, 2.009, 23.558], [4.012, 0.804, 19.485], [6.765, 8.918, 19.89], [2.875, 9.014, 23.504], [2.873, 5.515, 23.506], [4.169, 0.259, 23.134], [8.131, 3.594, 19.453], [1.519, 2.062, 20.005], [4.981, 4.445, 18.414], [0.25, 9.468, 16.974], [1.877, 7.41, 17.606], [2.745, 0.714, 18.041], [5.505, 8.499, 18.347], [2.919, 7.261, 21.547], [1.34, 8.782, 19.933], [5.314, 5.509, 23.557], [5.672, 0.271, 18.407], [8.124, 5.512, 23.511], [9.361, 9.432, 19.388], [4.166, 9.478, 14.76], [0.389, 3.762, 21.745], [4.596, 2.648, 19.313], [0.39, 7.262, 21.744], [10.568, 9.011, 23.557], [9.42, 7.261, 23.137], [6.158, 10.069, 14.31], [0.847, 2.787, 17.56], [7.918, 5.521, 16.438], [2.691, 4.095, 14.976], [9.499, 2.692, 16.652], [4.168, 3.759, 23.135], [8.169, 0.261, 21.553], [1.499, 5.824, 19.941], [8.126, 2.013, 23.512], [8.171, 7.26, 21.553], [8.922, 8.624, 16.339], [4.593, 6.656, 18.845], [6.757, 2.011, 22.037], [7.562, 9.713, 17.272], [8.933, 9.417, 14.37], [3.95, 9.095, 19.361], [2.919, 0.261, 21.548], [5.641, 0.261, 21.745], [9.422, 0.26, 23.136], [0.391, 0.261, 21.741], [1.504, 5.513, 22.031], [2.789, 7.37, 19.405], [5.316, 2.01, 23.562], [6.757, 9.011, 22.034], [7.757, 0.119, 19.256], [5.643, 7.26, 21.744], [9.419, 3.76, 23.139], [8.125, 9.013, 23.51], [1.331, 3.875, 19.173], [2.917, 3.761, 21.551], [10.566, 5.511, 23.56], [0.73, 4.092, 14.157], [0.175, 7.493, 15.45], [3.052, 8.97, 12.857], [8.239, 1.555, 15.562], [8.759, 0.749, 11.222], [4.846, 4.658, 15.147], [0.903, 8.37, 13.5], [9.811, 7.336, 19.64], [6.166, 0.963, 16.245], [8.762, 7.02, 17.608], [9.476, 1.174, 13.693], [2.77, 2.358, 16.461], [9.879, 4.514, 19.184], [4.955, 3.091, 16.59], [0.618, 0.289, 18.914], [7.81, 3.731, 17.452], [7.725, 5.532, 12.427], [4.0, 0.812, 15.306], [5.216, 7.793, 13.277], [5.872, 5.573, 16.847]]}, "notes_on_the_results": {"known_limit": "Where our DFT code holds a lanthanide's 4f shell in the core, it uses pslibrary's PAW files with an added f projector. That projector was set by agreement with VASP, so a repeat in VASP isn't wholly independent. "}, "run_times": ["melt and quench of 2 cells with the learned potential PET-MAD, 64 runs (164 atoms): 2,118 to 5,476 s each on 4 vCPUs (AMD EPYC, Intel Xeon).", "r²SCAN relaxation in VASP, 128 runs (164 atoms): 1,031 to 5,583 s each on 16 vCPUs (AMD EPYC, Intel Xeon).", "HSE06 single point in VASP, 4 runs (164 atoms): 1,487 to 2,239 s each on 16 vCPUs (AMD EPYC)."]}